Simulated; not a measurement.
{"formula": "In3ZrF7", "space_group": "P1", "property": "Pockels effect", "method": {"name": "r²SCAN perturbation theory for χ⁽²⁾, the Raman tensors and the Born charges, and r²SCAN+rVV10 finite displacements for the vibrations at Γ, in a clamped cell at 0 K and at low optical frequency", "program": "The DFT code, with our own scripts for combining those by Veithen, Gonze and Ghosez's formula", "known_error": "In our tests on ten bulk crystals with gaps over 1.5 eV in r²SCAN, a main entry was typically 16% from the measured one and 0.6 to 1.3 times it, but three or four times off against films of AlN and GaN, and other entries were rougher."}, "notes": ["r is in Voigt's notation, with x along a and y in the plane of a and b. Symmetry gives the entries that aren't listed, and all change sign in the inverted crystal.", "Each largest value is over all polarisations of the light and directions of the field. The field's sense, which isn't given, is the one that makes r positive, and its parts' signs follow that.", "A field E changes the refractive index n by −n³rE/2.", "The electrons' and the ions' parts are given for the six largest entries only.", "The remaining notes are on the crystal's structure and ground state.", "The gap of a halide in r²SCAN+rVV10 is typically 25 to 35% too narrow, by our tests."], "caution": "The crystal's structure or ground state is in some doubt; see the notes after the results.", "values": {"largest_r_pm_per_V": 18.8, "largest_n3r_pm_per_V": 168, "largest_n3r_over_the_permittivity_along_the_field_pm_per_V": 7.01, "of_the_largest_r": {"light_polarised": "at θ = 67° from z and φ = 166° from x", "field": "at θ = 48° from z and φ = 161° from x", "electrons_part_pm_per_V": 1.92, "ions_part_pm_per_V": 16.8, "clamped_permittivity_along_the_field": 33.1, "vibrations_that_give_most": [{"frequency_cm-1": 43, "part_pm_per_V": 10.5, "kinetic_energy": "51% on In and 40% on F"}, {"frequency_cm-1": 53, "part_pm_per_V": 4.79, "kinetic_energy": "88% on In and 11% on F"}, {"frequency_cm-1": 66, "part_pm_per_V": 3.5, "kinetic_energy": "81% on In and 18% on F"}]}, "of_the_largest_n3r_over_the_permittivity": {"light_polarised": "at θ = 73° from z and φ = 178° from x", "field": "at θ = 69° from z and φ = −167° from x", "refractive_index": 2.092, "r_pm_per_V": 16.3, "electrons_part_pm_per_V": 2.09, "ions_part_pm_per_V": 14.3, "clamped_permittivity_along_the_field": 21.3, "vibrations_that_give_most": [{"frequency_cm-1": 53, "part_pm_per_V": 4.94, "kinetic_energy": "88% on In and 11% on F"}, {"frequency_cm-1": 66, "part_pm_per_V": 4.4, "kinetic_energy": "81% on In and 18% on F"}]}, "r_pm_per_V": {"r11": -14.4, "r53": -8.19, "r63": -6.69, "r23": 5.79, "r52": -5.77, "r13": 5.13, "r32": -5.08, "r42": 3.55, "r51": 3.48, "r21": 3.14, "r22": 2.61, "r31": 2.47, "r43": -1.6, "r33": 0.89, "r61": -0.59, "r12": 0.5, "r62": -0.46, "r41": 0.27}, "electrons_parts_pm_per_V": {"r11": -1.72, "r53": 0.22, "r63": -0.82, "r23": 0.31, "r52": -0.8, "r13": 0.85}, "ions_parts_pm_per_V": {"r11": -12.7, "r53": -8.41, "r63": -5.87, "r23": 5.49, "r52": -4.97, "r13": 4.28}, "refractive_indices_for_light_polarised": {"at θ = 54° from z and φ = 85° from x": 1.913, "at θ = 49° from z and φ = −43° from x": 2.037, "at θ = 61° from z and φ = −161° from x": 2.105}}, "structure": {"cell": {"a": 5.223, "b": 6.39, "c": 6.407, "alpha": 105.53, "beta": 108.59, "gamma": 93.67}, "sites": [["In", "1a", 0, 0, 0], ["In", "1a", 0.2356, 0.77, 0.447], ["In", "1a", 0.7243, 0.1811, 0.4178], ["Zr", "1a", 0.4773, 0.4727, 0.8978], ["F", "1a", 0.1809, 0.3808, 0.5752], ["F", "1a", 0.201, 0.3627, 0.0189], ["F", "1a", 0.3697, 0.7727, -0.0757], ["F", "1a", 0.5876, 0.1721, 0.822], ["F", "1a", 0.7428, 0.5587, 0.7539], ["F", "1a", 0.7596, 0.5726, 0.2164], ["F", "1a", 0.9773, 0.972, 0.6392]], "relaxed_in": "r²SCAN+rVV10", "starting_structure": "a calculated one from the Alexandria database"}, "ground_state": {"method": "r²SCAN+rVV10", "program": "dft", "energy_above_hull_meV_per_atom": 60, "magnetic_order": "none"}, "notes_on_the_results": {"notes": ["The electrons' response keeps r²SCAN's own gap, which is about 2.4 eV on its k-mesh, though a mesh can miss the band edges. The cell is clamped, as above its acoustic resonances, so the part that a piezoelectric strain adds is left out.", "An assumed error of 0.06 eV/Å² in the force constants could change the largest r by about 3.70 pm/V.", "The product n³r is largest for about the same light and field as r.", "An assumed error of 0.06 eV/Å² in the force constants could change the r in the largest n³r over the permittivity by about 1.69 pm/V.", "The remaining notes are on the crystal's structure and ground state.", "The crystal's relaxation moved far from the starting structure."]}, "run_times": {"this_property": ["r²SCAN DFPT Raman tensors and χ⁽²⁾ with their ground state (11 atoms, 80 k-points, further k-points of its own for the field's response): 73 s on 16 vCPUs (AMD EPYC).", "r²SCAN+rVV10 finite-difference Γ-point phonons with their ground state (11 atoms, 80 k-points): 2.5 min on 16 vCPUs (AMD EPYC).", "r²SCAN DFPT permittivity and Born charges with their ground state (11 atoms, 80 k-points, further k-points of its own for the field's response): 25 s on 16 vCPUs (AMD EPYC).", "Together these used 67 vCPU-minutes."]}}